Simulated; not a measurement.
{"formula": "C7H6HgI2N2", "space_group": "P2_1/c", "property": "band gap", "method": {"name": "HSE06, without phonons or spin–orbit coupling, but for the values that name the coupling", "program": "dft", "known_error": "In our tests on 150 semiconductors to which it gave 1 to 4 eV, HSE06 missed the measured gap by 0.3 eV on average, and was up to about 1 eV too narrow in ionic ones."}, "notes": ["The change that spin–orbit coupling makes to the gap is from HSE06 made self-consistent with it.", "Coordinates of k are in the reciprocal axes of the conventional cell."], "values": {"band_gap_eV": 3.18, "gap_type": "indirect", "valence_top_at": "zone-boundary point k = (0.5, 0.5, 0)", "conduction_bottom_at": "Γ", "least_direct_gap_eV": 3.37, "least_direct_gap_at": "Γ", "band_gap_with_spin_orbit_eV": 3.19, "gap_type_with_spin_orbit": "indirect, but nearly direct", "least_direct_gap_with_spin_orbit_eV": 3.21}, "structure": {"cell": {"a": 4.401, "b": 13.037, "c": 18.463, "beta": 96.18}, "sites": [["Hg", "4e", 0.0857, 0.1886, 0.3724], ["C", "4e", 0.0503, 0.6554, 0.9565], ["C", "4e", 0.2292, 0.2339, 0.1119], ["C", "4e", 0.2858, 0.2242, 0.0387], ["C", "4e", 0.3735, 0.1725, 0.1667], ["C", "4e", 0.3657, 0.5894, 0.4275], ["C", "4e", 0.423, 0.6002, 0.3544], ["C", "4e", 0.4903, 0.1508, 0.018], ["N", "4e", 0.0144, 0.1892, 0.6124], ["N", "4e", 0.1086, 0.2045, 0.4977], ["H", "4e", 0.0814, 0.6641, 0.8432], ["H", "4e", 0.2144, 0.5954, 0.9714], ["H", "4e", 0.2033, 0.5318, 0.441], ["H", "4e", 0.3046, 0.5504, 0.3137], ["H", "4e", 0.329, 0.1807, 0.2229], ["H", "4e", 0.4651, 0.6423, 0.5384], ["I", "4e", 0.147, 0.6426, 0.6942], ["I", "4e", 0.4702, 0.5418, 0.139]], "relaxed_in": "r²SCAN+rVV10", "starting_structure": "a measured one from the Crystallography Open Database"}, "ground_state": {"method": "r²SCAN+rVV10", "program": "dft", "energy_above_hull_meV_per_atom": 185, "band_gap_eV": 2.54, "band_gap_with_spin_orbit_eV": 2.55, "magnetic_order": "none"}, "run_times": {"this_property": ["HSE06 single point with band energies, 2 runs (72 atoms, 6 k-points): 62 s (bands at 1 k-point) and 2.1 min (bands at 9 k-points) on 32 vCPUs (Intel Xeon).", "HSE06+SOC single point with band energies (72 atoms, 6 k-points, bands at 1 k-point): 6.0 min on 32 vCPUs (Intel Xeon).", "Together these used 4.9 vCPU-hours."]}}